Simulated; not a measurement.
{"formula": "PdSn", "space_group": "Pnma", "property": "vacancy", "of": {"defect": "Pd vacancy", "charge": 0}, "method": {"name": "r²SCAN supercell, relaxed in a fixed cell", "program": "dft", "known_error": "In 25 pure metals the vacancy's energy was 0.3 eV from the measured one on average and up to 1.1 eV off; no alloy or metallic compound was checked, and of magnetic compounds only two oxides, whose O vacancies were 0.3 and 0.9 eV too high."}, "notes": ["It is in a supercell of 48 atoms that repeats every 9.7 Å.", "In the compound the chemical potential of Pd is at most its element's, and wherever it is lower, the vacancy costs less by as much.", "The values leave out spin–orbit coupling."], "caution": "The crystal's structure or ground state is in some doubt; see the notes after the results.", "structure": {"cell": {"a": 6.095, "b": 3.945, "c": 6.478}, "sites": [["Pd", "4c", 0.009, 0.25, 0.1924], ["Sn", "4c", 0.1927, 0.25, 0.5916]], "relaxed_in": "r²SCAN", "starting_structure": "a measured one from the Crystallography Open Database"}, "values": {"formation_energy_with_its_atom_put_in_its_element_eV": 1.46, "the_same_with_no_atom_moved_eV": 1.63, "element_as": "fcc Pd (space group Fm-3m, ferromagnetic in r²SCAN, unlike the real metal; the moments lower it by about 10 meV per atom)", "change_of_net_moment_muB": 0.0}, "ground_state": {"method": "r²SCAN", "program": "dft", "energy_above_hull_meV_per_atom": 0, "magnetic_order": "none"}, "notes_on_the_results": {"notes": ["Relaxing moves the nearest atoms: 6 Sn by 0.05 to 0.20 Å inwards; 4 Pd by 0.02 Å outwards on average.", "A learned potential (PET-OMat) gave DFT its first guess, and found no other low minimum by pushing the atoms around this vacancy.", "The remaining notes are on the crystal's structure and ground state.", "Learned potentials relaxed some other structures of this formula and put them higher, and DFT didn't calculate them, so one may still be lower."]}, "run_times": {"this_property": ["The learned potential PET-OMat, relaxations of a supercell with a vacancy (47 atoms, 1 defect position): 22 s on 16 vCPUs (AMD EPYC).", "r²SCAN relaxation in a fixed cell, 2 runs (18 k-points, 4 steps): 61 s (48 atoms) and 69 s (47 atoms) on 16 vCPUs (AMD EPYC).", "r²SCAN single point, 5 runs: from 41 s (8 atoms, 1,080 k-points) to 4.4 min (47 atoms, 180 k-points) on 16 vCPUs (AMD EPYC), summing to 9.0 min.", "r²SCAN single point (8 atoms, 108 k-points): 18 s on 4 vCPUs (AMD EPYC).", "Together these used 3.1 vCPU-hours.", "Its runs, timed or not, include those on the perfect crystal, but not any shared ones behind its element's energy."]}}